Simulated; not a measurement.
{"formula": "Mg2Ga2SeS4", "space_group": "P-3m1", "property": "refractive index and optical absorption", "method": {"name": "r²SCAN+rVV10 by independent particles, moved to HSE06's gap, without excitons, local fields, phonons or spin–orbit coupling", "program": "dft", "known_error": "In our tests on 54 crystals with direct gaps over 1.2 eV, it missed the refractive index measured below the gap by 3% on average, while Abbe numbers were about a quarter too high, and absorption near the edge was often only half the measured."}, "notes": ["Local fields would lower the index and the absorption most for light polarised perpendicular to its layers. In our tests on four layered semiconductors, that index less the one within the layers was 0.2 to 0.6 too high, so a large birefringence may be half the real one, and a small one many times too small or of the wrong sign.", "The onsets share the error of HSE06's gap. In our tests on 150 semiconductors to which it gave 1 to 4 eV, HSE06 missed the measured gap by 0.3 eV on average, and was up to about 1 eV too narrow in ionic ones."], "caution": "Some of these results are doubtful; see the notes after them.", "structure": {"cell": {"a": 3.734, "c": 15.343}, "sites": [["Mg", "2d", "1/3", "2/3", 0.1056], ["Ga", "2d", "1/3", "2/3", 0.6661], ["Se", "1a", 0, 0, 0], ["S", "2d", "1/3", "2/3", 0.3971], ["S", "2d", "1/3", "2/3", 0.8084]], "relaxed_in": "r²SCAN+rVV10", "starting_structure": "a calculated one, made by putting other elements into a structure from the Materials Project or the Crystallography Open Database and relaxing it with the learned potential PET-OMat"}, "values": {"refractive_index_at_long_wavelengths": 2.37, "electronic_permittivity": 5.6, "refractive_index_at_589_nm": 2.48, "refractive_index_at_589_nm_by_polarisation": {"across c": 2.43, "along c": 2.59}, "birefringence_at_long_wavelengths": 0.099, "birefringence_at_589_nm": 0.156, "abbe_number": null, "onset_of_direct_absorption_at_1_per_μm_eV": 2.65, "onset_above_band_gap_eV": 1.3, "onset_of_direct_absorption_at_10_per_μm_eV": 3.77, "direct_absorption_at_589_nm_per_μm": 0.28, "efficiency_of_an_ideal_solar_cell_0.5_μm_thick_by_direct_absorption_percent": 11.5}, "ground_state": {"method": "r²SCAN+rVV10", "program": "dft", "energy_above_hull_meV_per_atom": 42, "magnetic_order": "none"}, "notes_on_the_results": {"notes": ["Every transition is moved up by 0.45 eV, which makes the least direct gap 1.34 eV, as in HSE06. That is also its band gap.", "The transition across r²SCAN+rVV10's least direct gap, at Γ, is weak: its Kane energy 2|p|²/m is 0.33 eV, as a mean over polarisations (0.50 across c and 0.00 along c). That is summed over the 2 transitions within about 0.03 eV of the lowest. The first transition at that point whose mean Kane energy is 1 eV or more lies 1.27 eV higher.", "Direct absorption that is under 1 per μm, but can still matter in a thick piece, begins at the least direct gap of 1.34 eV.", "The polarisations' onsets lie close together: their spread, from where one reaches 1 per μm to where all do, is 0.06 eV.", "Up to 8 eV, the mean ε₂, smoothed, has a peak of 13 at 6.1 eV.", "Light of 589 nm lies above the direct gap, so the index there is the real part of a complex one, which we haven't tested and which can change fast with the wavelength. The mean index rises by 0.1259 from 656 to 486 nm, for an Abbe number of 11.8, which doesn't count, since the crystal absorbs at or near those wavelengths.", "Sunlight (AM1.5G) offers 34.9 mA/cm² above the band gap of 1.34 eV, of which a film 500 nm thick on a mirror, with no reflection at its front, absorbs 12.2. With only the radiative loss of a perfect absorber with that gap, a film's efficiency would be 11.5%.", "Spin–orbit coupling, which is left out, narrows the least direct gap by 0.14 eV, and may move the onsets by as much.", "The remaining notes are on the crystal's structure and ground state.", "At its size, the gap in r²SCAN+rVV10 is typically 20 to 40% too narrow, by our tests, and can be under half the real one."]}, "run_times": {"this_property": ["HSE06 single point (9 atoms, 98 k-points): 26 s on 16 vCPUs (Intel Xeon).", "r²SCAN+rVV10 single point with independent-particle optics, 2 runs (9 atoms, 225 k-points): 16 s (1 k-point for the optics, 14 empty bands) and 1.7 min (36 empty bands) on 4 vCPUs (AMD EPYC).", "Together these used 15 vCPU-minutes."]}}